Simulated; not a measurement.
{"formula": "Ba5I2O12", "space_group": "Pnma", "property": "refractive index and optical absorption", "method": {"name": "r²SCAN by independent particles, moved to HSE06's gap, without excitons, local fields, phonons or spin–orbit coupling", "program": "dft", "known_error": "In our tests on 54 crystals with direct gaps over 1.2 eV, it missed the refractive index measured below the gap by 3% on average, while Abbe numbers were about a quarter too high, and absorption near the edge was often only half the measured."}, "notes": ["If p, d or f levels of I form a band edge, spin–orbit coupling mixes them, which can brighten a weak or forbidden transition, though not one that parity forbids.", "The remaining notes are on the crystal's structure and ground state.", "The gap in r²SCAN is typically 20 to 30% too narrow, by our tests."], "values": {"refractive_index_at_long_wavelengths": 1.86, "electronic_permittivity": 3.46, "refractive_index_at_589_nm": 1.89, "refractive_index_at_589_nm_by_polarisation": {"along a": 1.88, "along b": 1.89, "along c": 1.89}, "birefringence_at_long_wavelengths": 0.009, "birefringence_at_589_nm": 0.009, "abbe_number": 46, "onset_of_direct_absorption_at_1_per_μm_eV": 5.23, "onset_above_band_gap_eV": 0.61, "onset_of_direct_absorption_at_10_per_μm_eV": 5.73, "direct_absorption_at_589_nm_per_μm": 0, "efficiency_of_an_ideal_solar_cell_0.5_μm_thick_by_direct_absorption_percent": 0.0}, "structure": {"cell": {"a": 19.851, "b": 5.904, "c": 10.619}, "sites": [["Ba", "4c", 0.0478, 0.25, 0.0885], ["Ba", "4c", 0.1403, 0.25, 0.3842], ["Ba", "4c", 0.1996, 0.25, 0.7413], ["Ba", "4c", 0.3421, 0.25, 0.4775], ["Ba", "4c", 0.4273, 0.25, 0.0929], ["I", "4c", 0.0135, 0.25, 0.7497], ["I", "4c", 0.2391, 0.25, 0.1028], ["O", "4c", 0.0762, 0.25, 0.6143], ["O", "4c", 0.1728, 0.25, 0.9773], ["O", "4c", 0.3039, 0.25, 0.2339], ["O", "4c", 0.4556, 0.25, 0.6072], ["O", "8d", 0.0364, 0.5216, 0.3323], ["O", "8d", 0.064, 0.019, 0.8302], ["O", "8d", 0.1892, 0.0233, 0.1855], ["O", "8d", 0.212, 0.5228, 0.5191]], "relaxed_in": "r²SCAN", "starting_structure": "a calculated one from the Materials Project"}, "ground_state": {"method": "r²SCAN", "program": "dft", "energy_above_hull_meV_per_atom": 0, "magnetic_order": "none"}, "notes_on_the_results": {"notes": ["Every transition is moved up by 1.12 eV, which makes the least direct gap 4.62 eV, as in HSE06. That is also its band gap, to within 0.02 eV.", "The transition across r²SCAN's least direct gap, at Γ, is weak: its Kane energy 2|p|²/m is 0.01 eV, as a mean over polarisations (0.00 along a, 0.04 along b and 0.00 along c). That is summed over the 4 transitions within about 0.03 eV of the lowest. The first transition at that point whose mean Kane energy is 1 eV or more lies 0.90 eV higher.", "Direct absorption that is under 1 per μm, but can still matter in a thick piece, begins at the least direct gap of 4.62 eV.", "The polarisations' onsets lie close together: their spread, from where one reaches 1 per μm to where all do, is 0.07 eV.", "Up to 12 eV, the mean ε₂, smoothed by 0.1 eV, has peaks of 1.6 at 6.4 eV and 6.3 at 10.7 eV.", "The onsets share the error of HSE06's gap. In our tests on crystals other than halides to which it gave 4 to 6 eV, HSE06 missed 14 measured band gaps by 0.4 eV on average, nearly always too narrow, and 28 edges of absorption by as much, either way."]}, "run_times": {"this_property": ["HSE06 single point with band energies (76 atoms, 6 k-points, bands at 1 k-point): 73 s on 32 vCPUs (Intel Xeon).", "r²SCAN single point with independent-particle optics (76 atoms, 16 k-points, 8-point k-mesh for the optics, 663 bands, k·p interpolation between the k-points): 6.9 min on 16 vCPUs (Intel Xeon).", "r²SCAN single point with independent-particle optics (76 atoms, 16 k-points, 1 k-point for the optics, 239 empty bands): 88 s on 16 vCPUs (Intel Xeon).", "Together these used 2.9 vCPU-hours."]}}